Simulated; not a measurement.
{"formula": "Ti6CoRh5", "space_group": "Cmmm", "property": "plasma frequency and Fermi velocity", "method": {"name": "r²SCAN", "program": "The DFT code and BoltzTraP2 26.3.1", "known_error": "In our tests on 28 metals, its plasma frequencies missed the measured ones by 13% in the median and were mostly too high, most of all in the magnets Fe and FeSn, at 1.7 and 2.6 times the measured."}, "notes": ["The sums over the Fermi surface are at 300 K, without spin–orbit coupling. The plasma frequency is Drude's, unscreened. All electrons are taken to have one mean free path λ, which isn't calculated. Correlations that make electrons heavier are left out.", "These are the figures of the magnetic order that is given, and can change much with that order.", "The remaining notes are on the crystal's structure and ground state.", "r²SCAN puts the magnetic metals Cr, Fe and Co too low in energy beside many of their compounds, so one that has been made can seem unstable, most of all where that element is among its competing phases.", "r²SCAN can give a metal moments that are too large, or that the real one lacks, and can choose the wrong order."], "caution": "Some of these results are doubtful; see the notes after them.", "values": {"plasma_frequency_eV": 3.47, "rms_fermi_velocity_1e5_m_per_s": 2.49, "resistivity_times_mean_free_path_1e-16_ohm_m2": 11.5, "lowest_plasma_frequency_eV": 3.2, "highest_plasma_frequency_eV": 3.92, "resistivity_times_mean_free_path_along_best_axis_1e-16_ohm_m2": 9.76, "resistivity_times_mean_free_path_along_worst_axis_1e-16_ohm_m2": 12.8}, "structure": {"cell": {"a": 4.236, "b": 12.732, "c": 6.467}, "sites": [["Ti", "4k", 0, 0, 0.2427], ["Ti", "8n", 0, 0.3353, 0.2474], ["Co", "2b", 0.5, 0, 0], ["Rh", "2c", 0.5, 0, 0.5], ["Rh", "4i", 0, 0.1665, 0], ["Rh", "4j", 0, 0.1671, 0.5]], "relaxed_in": "r²SCAN", "starting_structure": "a calculated one from the Alexandria database"}, "ground_state": {"method": "r²SCAN", "program": "dft", "energy_above_hull_meV_per_atom": 25, "magnetic_order": "antiferromagnetic"}, "notes_on_the_results": {"notes": ["The plasma frequency is 3.92 eV along c, 3.24 along b and 3.20 along a, with a root mean square of 3.47. On their own k-mesh, these sums have 1.08 states per eV and atom at the Fermi level.", "The resistivity times λ is 9.76 × 10⁻¹⁶ Ω m² along c, 12.5 along b and 12.8 along a, with a harmonic mean of 11.5.", "These figures aren't quite converged: between the two densest k-meshes that were used, the lowest, the middle and the highest plasma frequency differ by 0.10, 0.12 and 0.29 eV, and their root mean square by 5%.", "A check of the slopes at some points suggests that the interpolation makes the plasma frequency about 5% too low."]}, "run_times": {"this_property": ["r²SCAN single point with band energies, 75 runs (24 atoms, 270 k-points, spin-polarised): from 1.8 min (bands at 160 k-points) to 5.4 min (bands at 270 k-points) on 16 vCPUs, summing to 3.5 h.", "BoltzTraP2, band interpolation and Boltzmann transport, 4 runs (24 atoms, 36 bands): from 8 s (69 irreducible k-points) to 16 s (1,370 irreducible k-points) on 4 vCPUs (AMD EPYC), summing to 41 s.", "BoltzTraP2, band interpolation and Boltzmann transport, 2 runs (24 atoms, 36 bands): 1.7 min (3,876 irreducible k-points) and 6.9 min (10,814 irreducible k-points) on 32 vCPUs (AMD EPYC).", "Together these used 61 vCPU-hours."]}}